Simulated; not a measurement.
{"formula": "Ta2W", "space_group": "I4/mmm", "property": "optical response and colour of a metal", "method": {"name": "r²SCAN", "program": "dft", "known_error": "In our tests on 21 metals, its reflectance near 633 nm missed the measured one by 4 percentage points in the median, but by 19 to 28 in copper, TiN and AuAl₂, and in an earlier test by 38 in VN."}, "notes": ["The spectrum is that of independent particles, without local fields or spin–orbit coupling. The free electrons' damping isn't calculated, but taken as 0.1 eV. The transitions between bands are smeared by 0.1 eV, and their lifetimes, which would smooth peaks and dips, are left out.", "A reflectance is a flat surface's at normal incidence, and the colour is that of its mirror reflection in daylight. They and ε are means over polarisations. The film is free-standing and has that mean ε, and the sunlight is AM1.5G. The sphere is far smaller than the wavelength, and a value for a range is a mean over photon energy.", "The lowest plasmon is taken as the first energy at which ε₁ rises through zero with an ε₂ under 2, or under 5 if that zero is sharp. The strongest peak of energy loss can lie far higher. Over 8 eV ε₁ often grazes zero, so the plasmon can be many eV wide, and another zero could have counted. Its energy hasn't been tested against measurement."], "structure": {"cell": {"a": 3.243, "c": 9.828}, "sites": [["Ta", "4e", 0, 0, 0.3396], ["W", "2a", 0, 0, 0]], "relaxed_in": "r²SCAN", "starting_structure": "a calculated one from the Alexandria database"}, "values": {"unscreened_plasma_energy_of_free_electrons_eV": 7.03, "least_unscreened_plasma_energy_over_polarisations_eV": 5.94, "polarisation_of_plasmon_and_onset": "across c", "lowest_plasmon_eV": 23.47, "interband_onset_eV": null, "reflectance_percent": {"450 nm": 49, "550 nm": 50, "633 nm": 51, "650 nm": 51}, "permittivity_at_633_nm": {"ε1": 1.5, "ε2": 19}, "interband_ε2": {"0.5 eV": 38, "0.75 eV": 25, "1 eV": 35, "1.25 eV": 22, "1.5 eV": 15, "2 eV": 18, "3 eV": 18, "5 eV": 17}, "colour_CIELAB": {"L*": 76, "a*": 1, "b*": 1, "C*": 1}, "sunlight_absorbed_by_an_opaque_piece_percent": 37, "daylight_through_a_10_nm_film_percent": 24, "width_of_hyperbolic_range_eV": 0.0, "absorption_of_a_small_sphere_in_water_um2_per_um3": {"400 to 700 nm": 13, "700 to 1350 nm": 5.7}, "mean_interband_ε2_from_800_to_2500_nm": 26}, "ground_state": {"method": "r²SCAN", "program": "dft", "energy_above_hull_meV_per_atom": 0, "magnetic_order": "none"}, "notes_on_the_results": {"notes": ["The free electrons' plasma energy is 7.03 eV (7.5 across c and 5.9 along c). The plasmon is given for light polarised across c, where the crystal conducts best. That polarisation's ε₁ first rises through zero at 1.71 eV, but with an ε₂ of 16 that is too damped to count as a plasmon. The lowest zero that is sharp, or has little loss, is the plasmon at 23.47 eV.", "Up to 8 eV, the mean ε₂ of the transitions between bands has local peaks of 36 at 1.0 eV, 18 at 2.9 eV and 20 at 5.6 eV. For light polarised across c, the ε₂ of the transitions between bands is already over 1 at 0.3 eV, the lowest energy that is looked at, so no onset is given. A clear window, in which it stays under 1 just above the plasmon, is looked for only where the plasmon lies under 5 eV.", "The absorption of a small sphere of it in water has no strong, clear peak between 0.5 and 5 eV, but rises to 28 μm² per μm³ by 5 eV. The sphere's plasmon needs ε₁ near −3.5 and a small ε₂.", "From 1.71 eV to 1.96 eV, ε₁ is negative for one polarisation and positive for another, and that is the widest of several such stretches. But to count as hyperbolic it has to be larger in size than ε₂ in both, and no such range is 0.05 eV wide. Within that stretch it comes nearest at 1.84 eV, where ε is 2.2 + 18i across c and −2.4 + 18i along c."]}, "run_times": {"this_property": ["r²SCAN single point with independent-particle optics (3 atoms, 1,125 k-points, 32 empty bands): 97 s on 4 vCPUs (AMD EPYC)."]}}